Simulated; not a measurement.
{"formula": "ZrSnS3", "space_group": "Pnma", "property": "the optical frequencies, with the atoms that move in each", "method": {"name": "lattice dynamics at Γ, starting from the crystal as relaxed in LDA", "program": "our DFT code", "run_in": "LDA", "as_run": ["Our DFT code calculated the vibrations at Γ by perturbation theory in LDA, for the relaxed crystal."], "in_general": "The harmonic frequencies at the zone centre of the primitive cell are calculated in the ground state's own method and magnetic order, for a metal or an insulator. They leave out the longitudinal shift, anharmonicity and the rest of the zone, so they can't show that a crystal is stable. Against 15 or more crystals' measurements, r²SCAN's and HSE06's highest frequency was typically 2 or 3% off, more if soft. Our DFT code gives the force constants, or VASP the forces on displaced atoms, from which our own scripts take them. The scripts impose the crystal's symmetry and the acoustic sum rule, and find the modes."}, "notes": ["Our DFT code calculated the vibrations at Γ by perturbation theory in LDA, for the relaxed crystal."], "values": {"lowest_optical_vibration_at_Γ_in_cm⁻¹": 30, "highest_vibration_at_Γ_without_the_longitudinal_shift_in_cm⁻¹": 336}, "structure": {"cell": {"a": 9.065, "b": 3.663, "c": 13.399}, "sites": [["Zr", "4c", 0.1648, 0.25, 0.0458], ["Sn", "4c", 0.036, 0.25, 0.6711], ["S", "4c", 0.0078, 0.25, 0.8893], ["S", "4c", 0.165, 0.25, 0.4866], ["S", "4c", 0.2737, 0.25, 0.2183]], "relaxed_in": "LDA", "starting_structure": "a measured one from the Crystallography Open Database"}, "notes_on_the_results": {"notes": ["Optical vibrations at Γ in cm⁻¹, each with the element that has the largest share of its kinetic energy: 30 (44% Sn), 32 (46% Sn), 46 (88% Sn), 50 (85% Sn), 51 (81% Sn), 53 (83% Sn), 55 (80% Sn), 64 (69% Sn), 67 (43% Zr), 68 (49% Sn), 70 (55% Zr), 70 (48% Sn), 76 (59% Zr), 84 (78% Zr), 84 (58% Zr), 85 (75% Sn), 85 (81% Zr), 113 (45% Sn), 116 (44% Sn), 159 (51% Zr), 160 (61% Zr), 174 (89% S), 178 (86% S), 181 (65% S), 182 (68% S), 189 (88% S), 198 (85% S), 199 (82% S), 199 (87% S), 220 (91% S), 220 (91% S), 222 (89% S), 224 (89% S), 233 (76% S), 238 (77% S), 243 (99% S), 244 (99% S), 247 (87% S), 253 (100% S), 254 (99% S), 255 (82% S), 264 (83% S), 265 (86% S), 271 (93% S), 287 (98% S), 287 (78% S), 291 (72% S), 293 (79% S), 302 (82% S), 308 (58% S), 314 (73% S), 320 (96% S), 321 (98% S), 321 (93% S), 326 (98% S), 333 (73% S), 336 (68% S). In a polar crystal these are the transverse frequencies.", "Each element's frequency in cm⁻¹, if one of its atoms moved in every primitive cell, all in step, with the other atoms held, as a root mean square over sites and directions: Zr 171, Sn 104 and S 242. That leaves out the forces between an atom and its own copies, the nearest 3.7 Å away, so an atom that moved alone could be far faster. The root mean square of all the frequencies at Γ, with the three acoustic ones as zero, is 207 cm⁻¹."]}, "run_times": {"this_calculation": ["Our DFT code, LDA DFPT Γ-point phonons with their ground state, 2 runs (20 atoms): 51 s (84 k-points) and 8.5 min (360 k-points) on 16 vCPUs (AMD EPYC)."]}}